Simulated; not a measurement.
{"formula": "C22H4F8O2", "space_group": "P-1", "property": "Bader charges", "method": {"name": "r²SCAN+rVV10, with Bader's analysis of the density", "program": "our DFT code", "known_error": "In our tests on over 100 crystals, our DFT code's and VASP's mean charges of an element differed by 0.01 e in the median, and by about 0.3 e at most, in perchlorates, where our DFT code's match a calculation with all the electrons."}, "notes": ["Sites are numbered by element in the order of the structure's list, and are given only where an element's atoms differ by 0.05 e or more.", "A Bader charge is not an oxidation state: in a salt it's usually smaller, and in an alloy it also counts how the atoms share the space.", "Our own script averages the atoms' charges, and gives any maximum of the density on a bond between two like atoms of a non-metal or metalloid to those atoms."], "caution": "The crystal's structure or ground state is in some doubt; see the notes after the results.", "structure": {"cell": {"a": 4.833, "b": 5.411, "c": 14.442, "alpha": 91.93, "beta": 92.01, "gamma": 101.18}, "sites": [["C", "2i", 0.0557, 0.0769, 0.2888], ["C", "2i", 0.0696, 0.1483, 0.8902], ["C", "2i", 0.1208, 0.7692, 0.1677], ["C", "2i", 0.1197, 0.1846, 0.379], ["C", "2i", 0.1362, 0.8416, 0.7728], ["C", "2i", 0.1861, 0.8743, 0.2581], ["C", "2i", 0.1982, 0.9496, 0.8601], ["C", "2i", 0.3064, 0.0949, 0.4373], ["C", "2i", 0.3657, 0.2097, 0.5321], ["C", "2i", 0.3735, 0.7853, 0.3191], ["C", "2i", 0.4337, 0.8922, 0.4072], ["H", "2i", 0.0209, 0.3369, 0.4034], ["H", "2i", 0.4738, 0.632, 0.2975], ["O", "2i", 0.2524, 0.3802, 0.5599], ["F", "2i", 0.1352, 0.2513, 0.9747], ["F", "2i", 0.2457, 0.5837, 0.1373], ["F", "2i", 0.2643, 0.6549, 0.7465], ["F", "2i", 0.379, 0.8684, 0.9173]], "relaxed_in": "r²SCAN+rVV10", "starting_structure": "a measured one from the Crystallography Open Database"}, "values": {"mean_charges_e": {"C": 0.32, "H": 0.14, "O": -1.18, "F": -0.67}, "charges_of_unlike_sites_e": {"C1": 0.04, "C2": 0.65, "C3": 0.6, "C4": -0.01, "C5": 0.6, "C6": 0.04, "C7": 0.64, "C8": -0.01, "C9": 1.03, "C10": -0.01, "C11": -0.02}, "mean_basin_volumes_Å3": {"C": 8.7, "H": 5.1, "O": 16.3, "F": 15.3}}, "ground_state": {"method": "r²SCAN+rVV10", "program": "our DFT code", "energy_above_hull_meV_per_atom": 296, "magnetic_order": "none"}, "notes_on_the_results": {"notes": ["The remaining notes are on the crystal's structure and ground state.", "Its volume ends 7% smaller than in the measured structure from which it began. The calculation leaves out thermal and zero-point expansion.", "In our tests on crystals of molecules, so narrow a gap in r²SCAN+rVV10 was typically 25 to 40% narrower than HSE06's, which may itself be too narrow."]}, "run_times": {"this_property": ["Our DFT code, r²SCAN+rVV10 single point with Bader charges (36 atoms, 112 k-points): 24 s on 16 vCPUs (AMD EPYC)."]}}